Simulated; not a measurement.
{"formula": "Co2MnGe", "space_group": "Fm-3m", "property": "relaxed structure and ground state", "method": {"name": "AM05", "program": "VASP 6.6.1", "in_general": "The crystal is relaxed with density functional theory in VASP, a plane-wave PAW code, using AM05, a GGA functional, with spin. DFT starts from a learned potential's guess (PET-MAD or PET-OMat) where that lies near the starting structure, and from the starting structure too where the guess goes far. A few collinear magnetic orders are tried wherever a moment survives, and the relaxation keeps the starting symmetry unless such an order lowers it. All this is at 0 K, for perfectly ordered crystals, without zero-point energy, spin–orbit coupling, a Hubbard U or long-range dispersion forces. VASP gives the energies, forces and stresses, and our own optimiser moves the atoms and the cell, with the stress corrected for the finite cutoff."}, "structure": {"cell": {"a": 5.645}, "sites": [["Co", "8c", 0.25, 0.25, 0.25], ["Mn", "4a", 0, 0, 0], ["Ge", "4b", 0.5, 0.5, 0.5]], "relaxed_in": "AM05", "starting_structure": "a calculated one from the Materials Project", "before_relaxation": {"space_group": "Fm-3m", "cell": {"a": 5.686}, "sites": [["Co", "8c", 0.25, 0.25, 0.25], ["Mn", "4a", 0, 0, 0], ["Ge", "4b", 0.5, 0.5, 0.5]]}}, "values": {"volume_Å3_per_atom": 11.25, "density_g_per_cm3": 9.06, "formation_energy_eV_per_atom": -0.266, "band_gap_eV": 0.0, "magnetic_order": "ferromagnetic", "net_spin_moment_μB_per_formula_unit": 5.0, "largest_atomic_spin_moment_μB": 2.9}, "notes_on_the_results": {"notes": ["Relaxed Co₂MnGe: space group Fm-3m, 4 atoms in the primitive cell, 11.25 Å³ per atom, 9.06 g/cm³", "Neighbours: Co has 4 Mn at 2.44 Å, 4 Ge at 2.44 Å and 6 Co at 2.82 Å. Mn has 8 Co at 2.44 Å and 6 Ge at 2.82 Å. Ge has 8 Co at 2.44 Å and 6 Mn at 2.82 Å. The shortest Mn–Mn distance is 3.99 Å and Ge–Ge 3.99 Å.", "Formation energy: −0.266 eV per atom, from ferromagnetic hcp Co (space group P6_3/mmc), fcc Mn (space group Fm-3m, not its usual form) and Ge (space group Fd-3m).", "Magnetism: ferromagnetic, with a net moment of 5.00 μB per formula unit (μ₀M = 1.295 T). The moments within atomic spheres, whose radii are about 0.4 of each atom's shortest bond and so grow with it, are Co 1.03, Mn 2.90 μB.", "This is the lowest state found from nine collinear starts. On the structure relaxed from parallel spins, rougher runs with fewer k-points give the states these energies in meV per Co or Mn atom, by the share of pairs that are opposed: parallel, 0; 1/4 of Co–Mn at 2.44 Å, 1/3 of Co–Co at 2.82 Å and half of Mn–Mn at 3.99 Å (0.8 μB on Co), +98; 1/4 of Co–Mn at 2.44 Å, half of Co–Co at 2.82 Å and half of Mn–Mn at 3.99 Å (0.5 μB on Co), +117. With each relaxed and with the full k-points, the best other state of this shape lies 117 meV per Co or Mn atom higher. One opposed order ends in a cell of another shape, which differs from this one by a strain of up to 15%, and lies 61 meV per Co or Mn atom above this state. That isn't a coupling of the spins, and isn't counted as one. An order that turns over less often, as with two layers up and two down, or unevenly, as with one spin in four, lies closer to parallel spins, at +98 meV per Co or Mn atom in the rougher runs, but isn't counted as the best other state. The list leaves out further states, from +122 up.", "Band gap (AM05): none, so it is a metal. The density of states at the Fermi level, averaged over about 0.1 eV, is 0.30 per eV per atom. Its spin polarisation is 100%, in favour of the majority spin. It is a half-metal: the minority spin has a gap of 0.40 eV, with the Fermi level 0.09 eV above the gap's lower edge."]}, "run_times": {"this_calculation": ["VASP, AM05 single point, 12 runs: from 17 s (4 atoms, 8×8×8 k-mesh, light settings) to 4.6 min (8 atoms, 486 k-points, spin-polarised) on 16 vCPUs (AMD EPYC), summing to 18 min.", "VASP, AM05 single point (16 atoms, 128 k-points, spin-polarised, light settings): 5.5 min on 32 vCPUs (AMD EPYC).", "The learned potential PET-OMat, finite-difference Hessian to precondition DFT's relaxation, 9 runs: from 11 s (8 atoms) to 13 s (4 atoms) on 4 vCPUs (AMD EPYC), summing to 1.8 min.", "VASP, AM05 relaxation, 9 runs (spin-polarised): from 73 s (4 atoms, 432 k-points, 3 steps) to 16 min (8 atoms, 216 k-points, 11 steps) on 16 vCPUs (AMD EPYC), summing to 65 min.", "VASP, AM05 single point with band energies (4 atoms, 13×13×13 k-mesh, bands at 106 k-points, spin-polarised): 70 s on 16 vCPUs (Intel Xeon).", "Together these used 26 vCPU-hours."]}}